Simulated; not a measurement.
{"formula": "K3(SeO4)F", "space_group": "I4/mcm", "property": "band gap under pressure", "method": {"name": "r²SCAN, from cells of slightly less and more volume with the shape and atoms relaxed, at 0 K", "program": "dft", "known_error": "In our tests of r²SCAN on nine mostly stiff crystals without moments, the gap's dE/d ln V was on average 1.0 eV from the measured one and its dE/dP 7 meV per GPa, though a soft crystal's error per GPa can be many times that."}, "notes": ["The remaining notes are on the crystal's structure and ground state.", "The gap in r²SCAN is typically 20 to 30% too narrow, by our tests."], "structure": {"cell": {"a": 7.282, "c": 11.429}, "sites": [["K", "4a", 0, 0, 0.25], ["K", "8h", 0.1875, 0.6875, 0], ["Se", "4b", 0, 0.5, 0.25], ["O", "16l", 0.1286, 0.6286, 0.3356], ["F", "4c", 0, 0, 0]], "relaxed_in": "r²SCAN", "starting_structure": "a calculated one from the Materials Project"}, "values": {"gap_slope_with_pressure_meV_per_GPa": 75.2, "gap_slope_with_log_volume_eV": -2.39, "least_direct_gap_slope_with_log_volume_eV": -2.61, "hydrostatic_bulk_modulus_GPa": 31.8}, "ground_state": {"method": "r²SCAN", "program": "dft", "energy_above_hull_meV_per_atom": 0, "band_gap_eV": 4.95, "magnetic_order": "none"}, "notes_on_the_results": {"notes": ["With 2% less and more volume (steps of 0.02 in ln V), and the shape and atoms relaxed, the pressure changes by +0.67 and −0.60 GPa, which is a bulk modulus of 31.8 GPa. Each 1% of volume changes a by 0.40% and c by 0.21%.", "The r²SCAN gap changes by +48 meV when squeezed and by −48 meV when stretched, so dE/d ln V is −2.39 eV and dE/dP is 75.2 meV per GPa.", "The least direct gap changes by +52 meV when squeezed and by −52 meV when stretched, so its dE/d ln V is −2.61 eV and its dE/dP is 81.9 meV per GPa."]}, "run_times": {"this_property": ["r²SCAN relaxation in a fixed cell, 5 runs (18 atoms, 5×5×5 k-mesh): from 7 s (1 step) to 11 s (4 steps) on 16 vCPUs (AMD EPYC), summing to 47 s.", "r²SCAN single point with band energies, 3 runs (18 atoms, bands at 33 k-points): from 13 s to 14 s (both of those: 32 k-points) on 4 vCPUs (AMD EPYC), summing to 40 s.", "Together these used 15 vCPU-minutes."]}}